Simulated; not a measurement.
{"step": "Si–H → bare Si + H in a nearby bond, in a cell of charge +1", "site": "a dangling bond on Si, backed by two Si and one Ge", "place": "0.5 Å into the Si₀.₅Ge₀.₅ from interface 1, the upper (001) face of Si₀.₅Ge₀.₅ under SiO₂", "stack": "HfO₂/SiO₂ on Si₀.₅Ge₀.₅(001)", "series": ["H that leaves one passivated site, to end in a nearby bond (at H104, a dangling bond on Si, backed by two Si and one Ge) in a stack of HfO₂/SiO₂ on Si₀.₅Ge₀.₅(001), by the charge", "the step X–H → bare X + H in a nearby bond, in a cell of charge +1 (X is the site's own atom), at the dangling bonds in a stack of HfO₂/SiO₂ on Si₀.₅Ge₀.₅(001)", "X–H → bare X + H in a nearby bond, in a cell of charge +1 (X is the site's own atom), at the dangling bond that H104 leaves in a stack of HfO₂/SiO₂ on Si(001), and in stacks of the same bonding, by the channel's share of Ge"], "model": "The clean cell has 289 atoms and is 10.9 × 10.9 Å in the plane. It repeats 16 Å of Si₀.₅Ge₀.₅, 6 Å of amorphous SiO₂, 10 Å of amorphous HfO₂ and 6 Å of amorphous SiO₂, with no vacuum. The cell is a periodic stack of 16 Å of Si₀.₅Ge₀.₅(001), at Si's r²SCAN lattice in the plane, and 10 Å of amorphous HfO₂, of about 9.5 g/cm³, with 6 Å of amorphous SiO₂ between them on each side. The alloy is ordered, and its outermost plane on each face is all Si. The channel's two faces have 24 Si–O and 4 Si–H bonds, and 2 Si–Si between their own atoms. The film has just enough oxygen to close every shell. The learned potentials NEP89 and PET-MAD melted the film and cooled it over about 160 ps, with restraints that kept the faces' chosen bonds, the layers and a small dipole, and kept it from crystallising. It was chosen from several such quenches for a clean gap and a weak field in the channel, in r²SCAN, as HfO₂/SiO₂ on Si(001), whose elements were then changed. r²SCAN made and undid 12 defects in it, to let it settle, and relaxed its atoms and its period. A real interface has many local structures, and this is only one model.", "method": "Plane-wave PAW DFT in our DFT code, with waves that fade out about a cutoff of 510 eV and end at 561, the one k-point (¼, ¼, ¼) and 0.01 eV of Gaussian smearing. A model of springs sketched routes for this step, with its possible partners and the sides from which they meet. A learned potential followed those, and proposed 2 routes. The meta-GGA r²SCAN took a single point at each one's top, and relaxed the ends of each, with all atoms free in a fixed lattice. It ran a climbing-image nudged elastic band of five inner images on 1 of them. The values in the screened hybrid HSE06 and the double range-separated hybrid HISS are single points on r²SCAN's structures. A charge's periodic images are removed by this study's own solution of Komsa and Pasquarello's model for layered dielectrics. A band edge is the bulk's in the same functional, lined up by the potential in its layer. Every functional's start, top and end were solved with a search for lower electronic states. This is one step at one site of one model, and another mechanism can be lower. The energies have no vibrations, tunnelling or temperature.", "known_errors": "Against 10 measured activation energies of H₂'s reaction with dangling bonds and of the H's loss, with zero-point terms, HSE06 was 0.35 eV off on average (16% of their size). That missed our marks, but beat predicting no change between like cases. The others' mean misses were: HISS 0.36 eV (17%), r²SCAN 0.39 eV (18%). At the Si and Ge of a channel, its barriers counted from H₂ in the gas were on average 0.33 eV too low (21%), and its energies to free an H atom 0.48 eV too high (18%). Some of the measured barriers count from H₂ dissolved in the oxide, which could move that first error by 0.1 eV (6%) either way. Those are all in Si, SiGe, SiC or SiO₂, and no other material's, passivant's or step's energy was checked. This stack's HSE06 barrier for holes from amorphous HfO₂ into amorphous SiO₂, as a mean over its interfaces, is 0.54 eV (53%) under the median of 2 laboratories' measurements. This stack's HSE06 barrier for electrons from Si₀.₅Ge₀.₅ into amorphous SiO₂, as a mean over its interfaces, is 0.75 eV (24%) under one laboratory's measurement. In 162 cases drawn at random, a wider search from another seed found a top over 0.1 eV lower in r²SCAN for 11, by up to 1.05 eV (65% of its barrier). In 124 cases, VASP's r²SCAN barrier on the same structures differed by 0.01 eV on average (0.9%).", "notes": ["The hybrids' values are single points on r²SCAN's path.", "In r²SCAN another route's end, with the products placed otherwise, lies 0.51 eV under this one's, so the barrier from there is that much higher.", "In HSE06, HISS and r²SCAN throughout the step a carrier stays in the stack's own bands, or on atoms further from the site, so the reacting atoms have another charge than the cell's, and the energies have no correction."], "conventions": "The reaction energy is the end's less the start's. Each is this route's own local minimum, with the reactants or the products side by side, and their lowest form can lie well under it. Atoms keep their numbers in the clean stack, but for added ones and the site's own H, which follow those, and z runs across the layers. Each near atom is given in one periodic image, so a bond may cross the cell's edge. An IAO charge is an atom's charge in our DFT code's intrinsic atomic orbitals. This thin cell's gap is wider than the bulk's, so it can hold a carrier on atoms that it would leave in a thick layer.", "bonds_in_r²SCAN": {"broken": ["Si82–Si90", "Si93–H290"], "formed": ["Si82–H290", "Si90–H290"]}, "barrier_eV": {"HSE06": 2.54, "HISS": 2.79, "r²SCAN": 2.45}, "reverse_barrier_eV": {"HSE06": 0.64, "HISS": 0.74, "r²SCAN": 0.62}, "reaction_energy_eV": {"HSE06": 1.9, "HISS": 2.05, "r²SCAN": 1.83}, "agreement_of_the_functionals": {"spread_of_the_barrier": "0.34 eV, or 13% of HSE06's barrier", "all_give_the_reaction_energy_one_sign": true}, "paths": {"r²SCAN": {"distance_along_it_angstrom": [0.0, 0.57, 1.23, 1.83, 2.47, 3.22, 3.95], "uncorrected_energy_eV": [0.0, 0.11, 0.68, 1.66, 2.45, 1.98, 1.83], "lengths_angstrom": {"Si82–Si90": [2.35, 2.35, 2.37, 2.4, 2.58, 2.95, 3.04], "Si82–H290": [3.22, 2.98, 2.47, 1.92, 1.61, 1.63, 1.66], "Si90–H290": [3.95, 3.49, 2.87, 2.41, 1.88, 1.57, 1.56], "Si93–H290": [1.49, 1.49, 1.5, 1.56, 2.08, 2.73, 3.12]}}}, "hydrogen's_vibrations_in_r²SCAN": {"moving_atoms_with_all_others_held": ["H290"], "harmonic_modes_per_cm": {"start": [588, 593, 2136], "top": ["848i", 725, 1597], "end": [622, 948, 1909]}, "zero_point_energy_to_add_eV": {"barrier": {"H": -0.062, "D": -0.044}, "reverse_barrier": {"H": -0.072, "D": -0.051}, "reaction_energy": {"H": 0.01, "D": 0.007}}}, "rates": {"about": "Estimates as (kT/h) exp(−barrier/kT), with any zero-point term above, and with no entropy or tunnelling. They are for atoms that already lie as at that end, so the supply of a reactant isn't in them. A barrier under 0.15 eV has none, nor has a path with no top between its ends, or an end that is held or that lies over a dip. The isotope ratio is from the harmonic partition functions of the modes above. An error of 0.1 eV is a factor of 18 at 125 °C, and of 6 at 400 °C.", "forward at 125 °C": {"log10_per_second": {"HSE06": -18.4, "HISS": -21.6, "r²SCAN": -17.3}, "spread_in_decades": 4.3, "rate_over_that_with_D_for_every_moving_H": 2.0}, "forward at 400 °C": {"log10_per_second": {"HSE06": -5.4, "HISS": -7.3, "r²SCAN": -4.7}, "spread_in_decades": 2.6, "rate_over_that_with_D_for_every_moving_H": 1.7}, "reverse at 125 °C": {"log10_per_second": {"HSE06": 5.7, "HISS": 4.5, "r²SCAN": 6.0}, "spread_in_decades": 1.5, "rate_over_that_with_D_for_every_moving_H": 2.0}, "reverse at 400 °C": {"log10_per_second": {"HSE06": 8.9, "HISS": 8.1, "r²SCAN": 9.0}, "spread_in_decades": 0.9, "rate_over_that_with_D_for_every_moving_H": 1.6}}, "electrons_in_HSE06": {"gap of Si₀.₅Ge₀.₅, eV": 0.74, "start": {"iao_charges": {"H290": -0.05, "Si93": 0.1, "Si82": -0.09, "Si90": 1.1}, "hirshfeld_spins": {"Ge73": 0.02, "Ge59": 0.02, "Ge61": 0.02, "Ge68": 0.02}}, "top": {"iao_charges": {"H290": 0.03, "Si93": -0.19, "Si82": 0.07, "Si90": 1.14}, "hirshfeld_spins": {"Si93": 0.06, "Ge71": 0.02, "Ge79": 0.02, "Si92": 0.02}}, "end": {"iao_charges": {"H290": -0.17, "Si93": -0.2, "Si82": 0.2, "Si90": 1.3}, "hirshfeld_spins": {"Ge43": 0.02, "Ge20": 0.02, "Ge34": 0.02, "Ge35": 0.02}}}, "ends_in_r²SCAN": {"start": [{"atom": "H290", "bonds_angstrom": {"Si93": 1.49}}, {"atom": "Si93", "bonds_angstrom": {"H290": 1.49, "Si82": 2.37, "Ge87": 2.417, "Si92": 2.44}, "bond_angles_degrees": [104.7, 108.3, 109.6, 110.2, 110.8, 112.9]}, {"atom": "Si82", "bonds_angstrom": {"Si90": 2.348, "Si74": 2.349, "Si77": 2.363, "Si93": 2.37}, "bond_angles_degrees": [100.0, 102.4, 107.5, 108.3, 111.8, 124.1]}, {"atom": "Si90", "bonds_angstrom": {"O101": 1.62, "O98": 1.636, "Ge81": 2.341, "Si82": 2.348}, "bond_angles_degrees": [104.5, 105.6, 106.5, 109.8, 110.8, 119.1]}], "end": [{"atom": "H290", "bonds_angstrom": {"Si90": 1.563, "Si82": 1.659}, "bond_angles_degrees": [141.1]}, {"atom": "Si93", "bonds_angstrom": {"Si82": 2.34, "Si92": 2.454, "Ge87": 2.456}, "bond_angles_degrees": [91.0, 97.3, 103.1]}, {"atom": "Si82", "bonds_angstrom": {"H290": 1.659, "Si74": 2.33, "Si93": 2.34, "Si77": 2.373}, "bond_angles_degrees": [84.5, 101.1, 107.3, 109.7, 113.5, 132.2]}, {"atom": "Si90", "bonds_angstrom": {"H290": 1.563, "O101": 1.593, "O98": 1.604, "Ge81": 2.304}, "bond_angles_degrees": [101.2, 106.1, 106.1, 110.2, 113.2, 118.3]}]}, "near_atoms_in_r²SCAN_angstrom": {"start": {"H290": [1.15, -1.39, 1.31], "Si82": [0.09, -0.11, -1.45], "Si90": [-1.52, 1.09, -0.22], "Si93": [0.9, -1.87, -0.08], "O101": [-1.06, 1.88, 1.11], "O98": [-2.59, -0.03, 0.3], "Si77": [1.46, 1.32, -2.72], "Si74": [-1.24, -1.34, -2.95], "Si92": [-0.9, -3.52, -0.07], "O120": [-1.46, 0.45, 3.26], "Si119": [-1.55, 1.94, 2.67], "Si89": [-3.61, -1.24, -0.08], "Ge81": [-2.61, 2.65, -1.59], "Ge83": [-2.54, -2.71, -1.57], "Ge85": [2.8, 2.69, -1.28], "Ge87": [2.87, -2.79, -1.12], "O103": [-1.66, -3.64, 1.4], "O105": [4.02, 0.77, 1.23], "O272": [-3.07, 2.54, 2.76], "O289": [3.29, 0.09, 3.69], "Ge69": [2.88, -0.04, -4.1], "Ge68": [0.14, -2.8, -4.2], "Ge73": [-4.0, 1.21, -2.89], "Ge79": [1.51, -4.14, -2.69], "Si91": [-4.15, 3.8, -0.24], "H102": [-3.39, 4.44, 0.85], "O201": [2.53, -2.24, 4.7]}, "top, those over 0.1 Å from the start": {"H290": [0.0, 0.0, 0.0], "Si82": [0.2, -0.3, -1.57], "Si93": [0.97, -1.83, 0.15], "Si74": [-1.33, -1.37, -2.97]}, "end, those over 0.1 Å from the start": {"H290": [-0.34, 0.84, -0.79], "Si82": [0.37, -0.43, -1.59], "Si90": [-1.7, 1.28, -0.16], "Si93": [0.98, -1.8, 0.2], "O101": [-1.21, 2.01, 1.16], "O98": [-2.47, -0.08, 0.21], "Si77": [1.54, 1.26, -2.77], "Si92": [-0.81, -3.46, -0.05], "Si119": [-1.59, 2.0, 2.75], "Ge81": [-2.68, 2.71, -1.68], "O272": [-3.11, 2.58, 2.85]}}, "run_times": ["r²SCAN relaxation in our DFT code (289 atoms): 192 s on 16 vCPUs (AMD EPYC).", "r²SCAN single point with a search for lower states in our DFT code, 4 runs (289 atoms): 392 to 577 s each on 32 vCPUs (AMD EPYC, Intel Xeon).", "sketches of the reaction's routes from a model of springs: 4 s on 2 vCPUs (Intel Xeon).", "searches for saddles and their ends with a learned potential, and not DFT (289 atoms): 20 s on one shared H100.", "r²SCAN single point in our DFT code, 2 runs (289 atoms): 111 to 167 s each on 32 vCPUs (AMD EPYC).", "r²SCAN relaxation of a reaction's end in our DFT code, 4 runs (289 atoms): 171 to 348 s each on 32 vCPUs (AMD EPYC, Intel Xeon).", "r²SCAN elastic band in our DFT code (289 atoms): 129 s on one H100.", "HSE06 single point with a search for lower states in our DFT code, 4 runs (289 atoms): 85 to 105 s each on one H100.", "HISS single point with a search for lower states in our DFT code, 4 runs (289 atoms): 115 to 125 s each on one H100.", "r²SCAN displacements of hydrogen in our DFT code, 3 runs (289 atoms): 427 to 769 s each on 32 vCPUs (AMD EPYC, Intel Xeon)."]}